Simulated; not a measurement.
{"material": "amorphous Ge₃₀Te₃₆Se₃₄", "nominal_atomic_percent": {"Ge": 30.0, "Se": 34.0, "Te": 36.0}, "how_its_cells_were_made": "A learned potential (a NEP) cooled 6 melts of about 100 atoms (starting temperature 1200 K) at 0.7 K/ps, under 0.3 GPa, and another, PET-MAD, annealed them. VASP, in r²SCAN+rVV10 without spin, then relaxed each glass's atoms and volume at 0 K. The melts were cooled under a load, which was chosen to bring six trial glasses near their measured densities. So fast a quench leaves more disorder than a real glass has, and the composition may really crystallise or unmix.", "cell": "Number 5 of 6. One cell's values scatter about the glass's.", "atoms_in_the_cell": {"Ge": 30, "Se": 34, "Te": 36}, "structure": {"method": "A learned potential's quench, last relaxed in r²SCAN+rVV10 by our DFT code.", "cubic_cell_side_angstrom": 14.729, "positions_angstrom": {"Ge": [[2.38, 0.64, 11.99], [12.0, 3.28, 11.53], [1.89, 0.05, 7.28], [2.3, 4.58, 5.89], [13.97, 9.02, 8.7], [10.03, 0.72, 13.77], [6.71, 11.2, 5.01], [2.69, 4.33, 13.2], [6.26, 1.69, 3.58], [14.57, 13.2, 13.84], [13.89, 13.43, 2.27], [6.01, 7.63, 3.17], [12.91, 5.29, 14.16], [4.96, 0.6, 9.87], [9.13, 11.97, 12.75], [5.85, 2.47, 12.7], [9.82, 4.44, 5.71], [7.64, 7.02, 6.47], [0.3, 11.51, 7.04], [4.03, 2.33, 4.53], [8.01, 2.19, 1.08], [3.57, 11.91, 5.59], [12.39, 4.79, 3.04], [8.07, 1.24, 6.91], [11.08, 2.71, 8.66], [0.27, 6.8, 14.18], [0.28, 1.88, 4.04], [1.24, 6.27, 10.46], [5.65, 10.76, 0.46], [12.54, 11.2, 11.69]], "Se": [[7.91, 0.33, 4.68], [1.37, 11.45, 4.93], [2.16, 5.69, 0.35], [7.38, 3.7, 2.81], [8.57, 13.5, 14.4], [2.39, 0.67, 3.92], [8.23, 2.91, 13.57], [4.25, 13.88, 11.69], [13.47, 11.29, 3.28], [3.15, 4.37, 3.65], [14.45, 13.67, 7.74], [13.34, 9.88, 6.54], [10.97, 10.59, 13.35], [9.52, 6.68, 5.0], [6.68, 2.08, 10.39], [11.34, 5.85, 1.13], [0.12, 14.59, 11.93], [7.65, 3.55, 6.31], [5.77, 6.36, 5.18], [12.24, 9.32, 10.3], [0.82, 4.27, 11.68], [14.61, 11.03, 12.85], [13.27, 2.59, 9.61], [10.49, 0.94, 7.24], [0.9, 7.95, 12.14], [4.65, 9.81, 5.68], [1.25, 10.3, 8.88], [9.88, 2.61, 10.71], [10.98, 3.16, 4.1], [11.11, 4.84, 7.65], [3.44, 12.77, 7.85], [12.54, 13.69, 0.3], [10.16, 1.37, 1.43], [13.4, 0.11, 4.12]], "Te": [[1.52, 13.41, 1.08], [14.58, 8.84, 1.04], [0.03, 3.25, 6.24], [11.94, 13.54, 10.72], [6.02, 6.13, 1.05], [11.18, 10.43, 2.54], [7.74, 9.55, 3.07], [3.74, 9.72, 11.48], [10.3, 9.9, 6.86], [7.48, 5.61, 8.67], [11.81, 5.99, 11.8], [6.03, 0.49, 1.31], [3.79, 8.99, 2.78], [14.47, 3.53, 2.06], [12.96, 2.67, 13.86], [9.08, 6.21, 12.4], [7.27, 10.12, 12.91], [3.28, 11.2, 13.78], [14.02, 6.38, 8.74], [2.58, 1.82, 9.64], [12.96, 6.83, 4.57], [4.17, 3.14, 7.02], [9.72, 12.58, 3.32], [2.57, 1.97, 14.25], [4.48, 8.3, 0.07], [10.24, 12.48, 6.11], [4.82, 13.07, 3.73], [5.96, 11.08, 10.67], [5.91, 14.4, 7.59], [3.55, 6.35, 9.11], [4.94, 5.09, 12.18], [0.58, 7.48, 3.34], [8.33, 7.76, 10.27], [2.39, 7.05, 6.73], [7.59, 9.46, 7.38], [9.33, 12.77, 10.29]]}}, "density": {"method": "The volume that VASP's r²SCAN+rVV10 gave after the learned potential's quench.", "known_error": "It was about 4% under the measured density in 32 chalcogenide glasses and films.", "g_per_cm3": 4.91}, "thermal_conductivity": {"method": "Calculated by the harmonic theory of Allen and Feldman, in r²SCAN+rVV10 without spin, by our plane-wave PAW DFT code. That relaxed the cell's atoms again at its volume, to 0.003 eV/Å, and found its force constants by perturbation theory, at 300 eV and Γ. They were interpolated to 4×4×4 wavevectors, with the long-ranged forces of the Born charges. A mode's diffusivity sums its couplings to the others by the heat flux, and we gave that sum's delta function a Gaussian's standard deviation of 0.34 meV, which is four spacings of the lower half of the modes. The modes have Bose–Einstein statistics, and the structure is frozen at every temperature. Anharmonicity, the long free paths of sound waves, any electrons' heat and a film's interfaces are left out.", "known_error": "It usually reads low, and it failed its check on changes. For about 35 chalcogenide glasses and films at room temperature, it gave a median of about 0.75 of the measured value, and 0.6 to 1.15 for eight in ten. Most bulk selenides read about 0.7, as did Ge₂Sb₂Te₅, the best-measured film, while one laboratory's films and two Te-rich glasses mostly read high. It followed the changes among bulk Ge–Ga–Se glasses, but among like tellurides it did worse than assuming none. Other temperatures are unchecked, and many such glasses soften or crystallise below 600 K.", "at_300_k_w_per_m_k": 0.137, "along_x_y_and_z_at_300_k_w_per_m_k": [0.138, 0.116, 0.156], "by_temperature_w_per_m_k": {"100 K": 0.126, "150 K": 0.132, "200 K": 0.134, "250 K": 0.136, "300 K": 0.137, "400 K": 0.137, "500 K": 0.138, "600 K": 0.138}}, "dielectric_response": {"method": "Perturbation theory in r²SCAN+rVV10 by our DFT code, on one shifted k-point, with the ions' part from the harmonic modes at Γ. One soft mode can dominate that part in a cell.", "known_error": "These weren't checked against measurements, and defect levels in a quenched cell's gap can inflate them. In 99 chalcogenide cells the electronic constant was a median 6% above that of a method in VASP, and the static one 9%.", "electronic_dielectric_constant": 10.5, "static_dielectric_constant": 17.5, "mean_born_charges_e": {"Ge": 2.36, "Se": -1.68, "Te": -0.38}}, "run_times": ["r²SCAN+rVV10 relaxation, perturbation theory with a field and Allen–Feldman sums in our DFT code (100 atoms): 1,413 s on 16 vCPUs (Intel Xeon)."]}